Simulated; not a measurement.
{"formula": "HfZr2In3", "space_group": "Cmmm", "property": "optical response and colour of a metal", "method": {"name": "r²SCAN", "program": "dft", "known_error": "In our tests on 21 metals, its reflectance near 633 nm missed the measured one by 4 percentage points in the median, but by 19 to 28 in copper, TiN and AuAl₂, and in an earlier test by 38 in VN."}, "notes": ["The spectrum is that of independent particles, without local fields or spin–orbit coupling. The free electrons' damping isn't calculated, but taken as 0.1 eV. The transitions between bands are smeared by 0.1 eV, and their lifetimes, which would smooth peaks and dips, are left out.", "A reflectance is a flat surface's at normal incidence, and the colour is that of its mirror reflection in daylight. They and ε are means over polarisations. The film is free-standing and has that mean ε, and the sunlight is AM1.5G. The sphere is far smaller than the wavelength, and a value for a range is a mean over photon energy.", "The lowest plasmon is taken as the first energy at which ε₁ rises through zero with an ε₂ under 2, or under 5 if that zero is sharp. The strongest peak of energy loss can lie far higher. Over 8 eV ε₁ often grazes zero, so the plasmon can be many eV wide, and another zero could have counted. Its energy hasn't been tested against measurement."], "structure": {"cell": {"a": 4.427, "b": 13.294, "c": 4.431}, "sites": [["Hf", "2a", 0, 0, 0], ["Zr", "4i", 0, 0.3346, 0], ["In", "2c", 0.5, 0, 0.5], ["In", "4j", 0, 0.166, 0.5]], "relaxed_in": "r²SCAN", "starting_structure": "a calculated one from the Alexandria database"}, "values": {"unscreened_plasma_energy_of_free_electrons_eV": 4.86, "least_unscreened_plasma_energy_over_polarisations_eV": 4.08, "polarisation_of_plasmon_and_onset": "along a", "lowest_plasmon_eV": 14.65, "interband_onset_eV": null, "reflectance_percent": {"450 nm": 45, "550 nm": 46, "633 nm": 49, "650 nm": 49}, "permittivity_at_633_nm": {"ε1": 3.2, "ε2": 18}, "interband_ε2": {"0.5 eV": 27, "0.75 eV": 18, "1 eV": 13, "1.25 eV": 18, "1.5 eV": 20, "2 eV": 17, "3 eV": 16, "5 eV": 12}, "colour_CIELAB": {"L*": 74, "a*": 3, "b*": 1, "C*": 3}, "sunlight_absorbed_by_an_opaque_piece_percent": 47, "daylight_through_a_10_nm_film_percent": 29, "width_of_hyperbolic_range_eV": 0.0, "absorption_of_a_small_sphere_in_water_um2_per_um3": {"400 to 700 nm": 14, "700 to 1350 nm": 6.8}, "mean_interband_ε2_from_800_to_2500_nm": 18}, "ground_state": {"method": "r²SCAN", "program": "dft", "energy_above_hull_meV_per_atom": 0, "magnetic_order": "none"}, "notes_on_the_results": {"notes": ["The free electrons' plasma energy is 4.86 eV (5.3 along a, 5.1 along b and 4.1 along c). The plasmon is given for light polarised along a, where the crystal conducts best. That polarisation's ε₁ first rises through zero at 1.26 eV, but with an ε₂ of 16 that is too damped to count as a plasmon. The lowest zero that is sharp, or has little loss, is the plasmon at 14.65 eV.", "Up to 8 eV, the mean ε₂ of the transitions between bands has a local peak of 20 at 1.4 eV. For light polarised along a, the ε₂ of the transitions between bands is already over 1 at 0.3 eV, the lowest energy that is looked at, so no onset is given. A clear window, in which it stays under 1 just above the plasmon, is looked for only where the plasmon lies under 5 eV.", "The absorption of a small sphere of it in water has no strong, clear peak between 0.5 and 5 eV, but rises to 41 μm² per μm³ by 5 eV. The sphere's plasmon needs ε₁ near −3.5 and a small ε₂.", "From 3.71 eV to 5.30 eV, ε₁ is negative for one polarisation and positive for another, and that is the widest of several such stretches. But to count as hyperbolic it has to be larger in size than ε₂ in both, and no such range is 0.05 eV wide. Within that stretch it comes nearest at 4.90 eV, where ε is −3.6 + 13i along a, −3.6 + 13i along b and 2.9 + 10i along c."]}, "run_times": {"this_property": ["r²SCAN single point with independent-particle optics (6 atoms, 480 k-points, 53 empty bands, k·p interpolation between the k-points): 23 min on 4 vCPUs (AMD EPYC)."]}}